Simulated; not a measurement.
{"formula": "RbU(PO4)2", "space_group": "P-3m1", "property": "magnetic ground state among collinear orders", "method": {"name": "r²SCAN+U (U = 1 eV on uranium)", "program": "dft", "known_error": "On oxides and halides of Ce and uranium we have tested it on only two measured magnets, which are too few to give its error."}, "notes": ["The moments are spins alone, and a site's is that within a sphere whose radius is about 0.4 of its atom's shortest bond.", "The values with spin–orbit coupling rest on a further run, with no atom moved and the spins started along c. All the others leave it out. A small change in an actinide's spin doesn't show that the coupling matters little.", "The moments on uranium are the spins alone, without the orbital moment, which opposes the spin and is usually as large or larger. The real moments on uranium, and their order, may be quite different, or they may vanish.", "In our tests on UO₂, CeO₂ and CeF₃, the gap in r²SCAN+U was about 1 to 3 eV too narrow (against the measured gaps in Chen and Kaltsoyannis, J. Phys. Chem. C 126, 11426, 2022; Lukens et al., Chemical Science, 2023; and Itoh et al., Journal of Luminescence, 2009).", "With spin–orbit coupling a gap in r²SCAN+U is usually too narrow, so it needn't be nearer the real one than the gap without."], "caution": "Some of these results are doubtful; see the notes after them.", "values": {"magnetic_order": "ferromagnetic", "kind_of_order_is_decided_in_this_method": false, "net_moment_μB_per_formula_unit": 1.0, "magnetisation_T": 0.055, "site_moments_μB": {"U": 0.89}, "with_spin_orbit": {"sizes_of_spin_moments_μB": {"U": 0.82}, "net_spin_moment_μB_per_formula_unit": 0.93}, "without_it_on_the_same_k_points": {"sizes_of_spin_moments_μB": {"U": 0.89}, "net_spin_moment_μB_per_formula_unit": 1.0}, "list_of_orders": [{"order": "spins opposed in 2/3 of the U–U pairs at 5.45 Å and none at 8.29 Å", "energy_meV_per_magnetic_atom": -0.2}, {"order": "spins opposed in 2/3 of the U–U pairs at 5.45 Å and all at 8.29 Å", "energy_meV_per_magnetic_atom": -0.2}, {"order": "spins opposed in none of the U–U pairs at 5.45 Å and all at 8.29 Å", "energy_meV_per_magnetic_atom": 0.0}, {"order": "parallel spins", "energy_meV_per_magnetic_atom": 0}]}, "structure": {"cell": {"a": 5.452, "c": 8.292}, "sites": [["Rb", "1a", 0, 0, 0], ["U", "1b", 0, 0, 0.5], ["P", "2d", "1/3", "2/3", 0.271], ["O", "2d", "1/3", "2/3", 0.0931], ["O", "6i", 0.1813, 0.8187, 0.3455]], "relaxed_in": "r²SCAN+U (U = 1 eV on uranium)", "starting_structure": "a calculated one from the Alexandria database"}, "ground_state": {"method": "r²SCAN+U", "program": "dft", "energy_above_hull_meV_per_atom": 11}, "notes_on_the_results": {"notes": ["By their coarse meshes of k-points, the list's energies can be several meV off.", "The lowest orders that were compared lie within 1 meV per magnetic atom of each other, so in this method the crystal would order only below about 10 K, if at all, unless other pairs of spins couple more strongly.", "The magnetic order is undecided, since the lowest states are too close to rank with confidence. One of them has opposed spins and no net moment, and the values are for another.", "No state is clearly lower than this one, of those found from five collinear starts. The list's distances and energies, per U, are from rougher runs with fewer k-points, on the structure relaxed from parallel spins. With the full k-points, and relaxed only where that promised a gain, the best other state lies 0.2 meV per U lower. That is so slight that parallel spins are shown by convention. The gap depends on the order: in r²SCAN+U and on the same k-points, another state, with opposed spins and no net moment, has a gap that is 0.06 eV wider. The list leaves out the state without moments, which lies at +903.", "The electrons with a U may settle in several states, and this is the lowest that a search found in this cell."]}}